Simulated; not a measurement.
{"formula": "Tb2Pd2Sn", "space_group": "P4/mbm", "property": "plasma frequency and Fermi velocity", "method": {"name": "r²SCAN", "program": "Our DFT code and BoltzTraP2 26.3.1", "known_error": "In our tests on 28 metals, its plasma frequencies missed the measured ones by 13% in the median and were mostly too high, most of all in the magnets Fe and FeSn, at 1.7 and 2.6 times the measured."}, "notes": ["BoltzTraP2 interpolated the bands from 616 irreducible k-points. The sums over the Fermi surface are at 300 K, without spin–orbit coupling. The plasma frequency is Drude's, unscreened. All electrons are taken to have one mean free path λ, which isn't calculated. Correlations that make electrons heavier are left out.", "The remaining notes are on the crystal's structure and ground state.", "Tb is calculated as trivalent, with its 4f electrons held in the core, so their moment and levels are left out. Its PAW file is pslibrary's, regenerated with an added f projector that was set by agreement with VASP.", "The ground state's values with spin–orbit coupling are our DFT code's without it, plus the changes that VASP finds in r²SCAN, since our DFT code can't add it with our PAW files that hold 4f electrons in the core."], "caution": "The crystal's structure or ground state is in some doubt; see the notes after the results.", "values": {"plasma_frequency_eV": 4.19, "rms_fermi_velocity_1e5_m_per_s": 5.5, "resistivity_times_mean_free_path_1e-16_ohm_m2": 16.5, "lowest_plasma_frequency_eV": 3.57, "highest_plasma_frequency_eV": 5.21, "resistivity_times_mean_free_path_along_best_axis_1e-16_ohm_m2": 12.0, "resistivity_times_mean_free_path_along_worst_axis_1e-16_ohm_m2": 20.4}, "structure": {"cell": {"a": 7.675, "c": 3.72}, "sites": [["Tb", "4g", 0.1748, 0.6748, 0], ["Pd", "4h", 0.3728, 0.8728, 0.5], ["Sn", "2b", 0, 0, 0.5]], "relaxed_in": "r²SCAN", "starting_structure": "a calculated one from the Open Quantum Materials Database"}, "ground_state": {"method": "r²SCAN", "program": "our DFT code", "energy_above_hull_meV_per_atom": 0, "magnetic_order_without_4f_moments": "none"}, "notes_on_the_results": {"notes": ["The plasma frequency is 3.57 eV in the ab plane and 5.21 along c, with a root mean square of 4.19. On their own k-mesh, these sums have 0.49 states per eV and atom at the Fermi level.", "The resistivity times λ is 20.4 × 10⁻¹⁶ Ω m² in the ab plane and 12.0 along c, with a harmonic mean of 16.5.", "The remaining notes are on the crystal's structure and ground state.", "Learned potentials relaxed some other structures of this formula and put them higher, and DFT didn't calculate them, so one may still be lower."]}, "run_times": {"this_property": ["Our DFT code, r²SCAN single point with band energies (10 atoms, 275 k-points, bands at 48 k-points): 17 s on 4 vCPUs (AMD EPYC).", "Our DFT code, r²SCAN single point with band energies, 6 runs (10 atoms, 275 k-points): from 13 s (bands at 106 k-points) to 25 s (bands at 616 k-points) on 16 vCPUs (AMD EPYC), summing to 94 s.", "BoltzTraP2, band interpolation and Boltzmann transport, 4 runs (10 atoms, 9 bands): from 4 s (48 irreducible k-points) to 8 s (616 irreducible k-points) on 4 vCPUs (Intel Xeon), summing to 23 s.", "Together these used 28 vCPU-minutes."]}}